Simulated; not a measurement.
{"material": "amorphous C₅₆B₃₅N₉ at 2.720 g/cm³", "nominal_atomic_percent": {"B": 35.0, "C": 56.0, "N": 9.0}, "how_its_cells_were_made": "Learned potentials (NEPs) cooled 6 melts of about 100 atoms (starting temperature 4500 to 4800 K) at 9.8 to 10 K/ps, at the stated density. Of several coolings of each, the amorphous one of lowest energy was annealed by the learned potential PET-MAD. The amorphous ones were 6 from NEP89. VASP, in r²SCAN+rVV10 without spin, then relaxed each glass's atoms at 0 K. Springs hindered gas molecules from forming while it was hot. The density is an input. So fast a quench leaves far more dangling bonds than a real film has, and the composition may really crystallise or unmix.", "cell": "Number 1 of 6. One cell's values scatter about the glass's.", "atoms_in_the_cell": {"B": 35, "C": 56, "N": 9}, "structure": {"method": "A learned potential's quench, last relaxed in r²SCAN+rVV10 by our DFT code.", "cubic_cell_side_angstrom": 8.957, "positions_angstrom": {"B": [[4.66, 2.3, 5.96], [0.71, 5.12, 5.62], [3.33, 5.37, 7.56], [1.44, 3.11, 0.37], [1.49, 1.04, 1.38], [4.31, 3.91, 4.03], [5.52, 4.87, 1.61], [5.41, 1.22, 3.74], [4.04, 5.98, 2.38], [1.06, 6.67, 8.37], [6.19, 5.51, 3.72], [5.38, 1.55, 1.39], [1.94, 7.45, 2.12], [7.51, 3.71, 4.97], [6.35, 6.33, 6.13], [7.98, 1.72, 0.56], [2.17, 6.93, 4.65], [0.95, 1.99, 3.57], [8.75, 6.42, 1.28], [2.57, 4.93, 0.75], [3.44, 7.64, 6.93], [0.58, 1.66, 7.82], [3.32, 2.79, 7.32], [1.1, 3.21, 5.93], [8.46, 8.65, 2.25], [3.36, 0.94, 2.95], [8.95, 6.77, 3.66], [5.05, 6.93, 8.7], [8.56, 3.71, 7.52], [1.74, 5.86, 6.64], [7.48, 4.73, 0.55], [7.05, 1.35, 7.37], [2.77, 2.96, 2.3], [8.35, 4.24, 2.74], [5.03, 0.54, 5.96]], "C": [[7.26, 7.46, 5.58], [6.43, 5.58, 7.47], [6.49, 8.4, 1.0], [4.65, 1.45, 0.09], [4.04, 2.79, 8.76], [7.64, 7.6, 4.16], [8.09, 2.26, 7.93], [6.38, 7.11, 3.33], [2.64, 3.72, 3.67], [1.0, 0.43, 5.41], [4.72, 8.9, 4.58], [7.47, 5.72, 8.38], [5.86, 8.3, 8.55], [3.95, 7.13, 3.38], [4.21, 4.28, 6.74], [1.88, 2.65, 4.68], [6.99, 1.38, 3.73], [6.63, 2.45, 1.51], [8.49, 6.82, 8.72], [6.34, 3.74, 0.8], [5.21, 6.38, 1.2], [0.41, 2.19, 1.18], [8.03, 0.15, 3.74], [1.83, 5.31, 8.19], [7.84, 0.14, 0.93], [8.9, 2.74, 2.58], [7.82, 8.32, 6.45], [5.42, 4.48, 7.64], [5.32, 3.67, 8.72], [8.66, 3.98, 5.96], [3.98, 0.12, 7.09], [7.46, 2.27, 2.65], [2.71, 7.89, 3.56], [2.4, 5.79, 2.04], [1.68, 2.82, 7.43], [0.6, 0.06, 7.9], [4.54, 4.71, 5.37], [5.09, 7.72, 3.89], [2.44, 1.14, 5.27], [1.59, 8.13, 8.61], [4.75, 0.35, 8.3], [2.98, 3.42, 0.85], [7.16, 8.7, 7.71], [6.16, 7.36, 1.83], [2.0, 5.05, 3.31], [6.55, 2.43, 5.02], [5.58, 5.54, 5.15], [0.99, 4.07, 8.21], [1.92, 8.55, 0.91], [3.24, 0.21, 4.27], [3.45, 1.35, 6.39], [6.07, 1.71, 6.27], [0.24, 8.85, 6.46], [1.07, 5.75, 4.23], [8.29, 8.41, 8.62], [0.31, 0.72, 4.24]], "N": [[7.41, 4.55, 3.76], [8.41, 5.1, 1.58], [5.06, 2.6, 4.5], [4.64, 1.18, 2.5], [0.28, 7.36, 2.33], [2.19, 1.61, 2.51], [2.46, 6.98, 6.03], [4.92, 4.78, 2.91], [3.98, 6.65, 7.79]]}}, "density": {"method": "It's an input.", "g_per_cm3": 2.72}, "pressure": {"method": "The static pressure at that density, in r²SCAN+rVV10 by our DFT code.", "known_error": "It was within 1.5 GPa of VASP's in 19 films. It depends on the quench, and isn't a prediction of a deposited film's stress.", "gpa": 6.5}, "thermal_conductivity": {"method": "Calculated by the harmonic theory of Allen and Feldman, in r²SCAN+rVV10 without spin, by our plane-wave PAW DFT code. That relaxed the cell's atoms again at its volume, to 0.003 eV/Å, and found its force constants by perturbation theory, at 500 eV and the k-point (¼, ¼, ¼). They were interpolated to 4×4×4 wavevectors. The long-ranged forces of the Born charges are left out in this cell, where the filled and empty levels at that k-point, which may be a defect's, lie within 0.5 eV, and the levels there are smeared by 0.05 eV. A mode's diffusivity sums its couplings to the others by the heat flux, and we gave that sum's delta function a Gaussian's standard deviation of 2.5 meV, which is four spacings of the lower half of the modes. The modes have Bose–Einstein statistics, and the structure is frozen at every temperature. Anharmonicity, the long free paths of sound waves, any electrons' heat and a film's interfaces are left out.", "known_error": "It failed its check, and can read far too low. For 17 films of silicon nitride, silicon and carbon at room temperature, it gave a median 0.7 of the measured value, and 0.4 to 1.0 for eight in ten. It told them apart no better than one constant does. Hydrogenated silicon came out at a third of the measured value, and a bulk diamond-like carbon at under a tenth. Three carbon films read 0.8 to 1.5 at room temperature, and 0.4 to 0.9 at 100 K.", "cautions": ["Some of these results are doubtful; see the notes after them."], "at_300_k_w_per_m_k": 1.92, "along_x_y_and_z_at_300_k_w_per_m_k": [1.74, 1.92, 2.1], "by_temperature_w_per_m_k": {"100 K": 0.465, "150 K": 0.873, "200 K": 1.27, "250 K": 1.63, "300 K": 1.92, "400 K": 2.34, "500 K": 2.61, "600 K": 2.79}, "notes_on_the_results": {"cautions": ["In this cell, halving or doubling the Gaussian changes the value at 100 K by 31%."]}}, "run_times": ["r²SCAN+rVV10 relaxation, perturbation theory and Allen–Feldman sums in our DFT code (100 atoms): 311 s on 16 vCPUs (AMD EPYC)."]}